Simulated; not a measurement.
{"formula": "Sn4As3", "space_group": "R-3m", "property": "the phonon spectrum, its stability, and the vibrational entropy and zero-point energy", "method": {"name": "harmonic phonons, starting from the crystal as relaxed in r²SCAN+rVV10", "program": "dft", "settings": {"functional": "r2SCAN"}, "run_in": "r²SCAN+rVV10", "by_quantity": ["standard entropy: r²SCAN+rVV10, harmonic, at 298 K", "heat capacity: r²SCAN+rVV10, harmonic, at constant volume, at 298 K", "highest phonon at Γ without LO–TO splitting: r²SCAN+rVV10, harmonic"], "in_general": "Force constants come from frozen waves, after relaxing the crystal again if the functional is another, and the LO–TO splitting from Born charges. Anharmonicity is left out, so a structure that heat keeps stable can have imaginary modes. Soft modes depend strongly on the cell, and therefore on the functional. Nine in ten simple crystals' entropies lie within 6% of measured ones (76 tests; CRC Handbook; Robie and Hemingway, 1995). The DFT code gives the forces and Born charges. Our own scripts find the force constants and frequencies at the calculated wavevectors. phonopy interpolates between them, and the scripts sum over its modes."}, "notes": ["Dispersion: every mode's frequency in cm⁻¹ along three lines from Γ, in the reciprocal axes of the conventional cell, up to the wave that doubles the primitive cell. A point with * is interpolated. On a superlattice under 10 Å across, a low mode with * can be off by half or more, as one was in HfVGe."], "values": {"has_no_imaginary_phonon_by_r²SCAN+rVV10": true, "lowest_optical_phonon_at_Γ_(negative_if_imaginary)_by_r²SCAN+rVV10_in_cm⁻¹": 47, "highest_phonon_at_Γ_without_the_LO_shift_by_r²SCAN+rVV10_in_cm⁻¹": 172, "lowest_phonon_among_the_waves_that_double_the_cell_(negative_if_imaginary)_by_r²SCAN+rVV10_in_cm⁻¹": 24, "most_imaginary_phonon_(negative_or_0_if_there_is_none)_by_r²SCAN+rVV10_in_cm⁻¹": 0, "top_of_the_phonon_spectrum_by_r²SCAN+rVV10_in_cm⁻¹": 172, "mean_phonon_frequency_by_r²SCAN+rVV10_in_cm⁻¹": 110, "ratio_of_the_lowest_phonon_gap's_upper_edge_to_its_lower_(1_if_there_is_no_gap)_by_r²SCAN+rVV10": 1, "zero-point_energy_by_r²SCAN+rVV10_in_meV_per_atom": 20.4, "vibrational_entropy_at_298_K_by_r²SCAN+rVV10_in_J/(K·mol_of_atoms)": 43.0, "harmonic_heat_capacity_at_298_K_by_r²SCAN+rVV10_in_J/(K·mol_of_atoms)": 24.3}, "structure": {"cell": {"a": 4.092, "c": 36.103}, "sites": [["Sn", "6c", 0, 0, 0.1357], ["Sn", "6c", 0, 0, 0.289], ["As", "3a", 0, 0, 0], ["As", "6c", 0, 0, 0.4297]], "relaxed_in": "r²SCAN+rVV10", "starting_structure": "a calculated one from the Materials Project"}, "notes_on_the_results": {"notes": ["Harmonic phonons with r²SCAN+rVV10, by frozen waves at 4 distinct wavevectors, interpolated by phonopy from a superlattice that is at least 8 Å across. The softest waves were calculated again with more k-points. The electrons are smeared by 0.15 eV, which weakens any anomaly that comes from the Fermi surface.", "Stability: no mode is imaginary at the wavevectors that were calculated, and the interpolation finds none between them, though it can miss a weak instability to a uniform strain.", "At Γ the optical modes are at 47 (×2), 57 (×2), 76, 85, 86 (×2), 115 (×2), 118, 137, 145 (×2), 158 (×2), 163 and 172 cm⁻¹. No mode elsewhere is higher.", "On the zone's boundary, where a wave doubles the cell, the lowest mode at each point is 24 cm⁻¹ at q = (0, 0, 3/2), 47 cm⁻¹ at q = (1/2, 0, 1/2) and 49 cm⁻¹ at q = (0, 1/2, 1). The softest has 82% of its kinetic energy on Sn and 18% on As, and moves the atoms mostly perpendicular to c. Sn moves furthest. Here q is in the reciprocal axes of the conventional cell.", "The spectrum has no gap wider than 6 cm⁻¹.", "The mean frequency is 110 cm⁻¹. By element it is 93 for Sn and 132 for As. At 298 K the root-mean-square displacement along one axis, averaged over all directions, is 0.102 Å for Sn and 0.094 Å for As. On a superlattice under 10 Å across they may be off by 5% or more, since it has few of the long waves on which they rest.", "The zero-point energy is 20.4 meV per atom, and the vibrational free energy, with it, is −54 meV per atom at 298 K, −218 at 600 K and −496 at 1000 K. At 298 K the entropy is 43.0 and the heat capacity at constant volume 24.3 J/(K·mol of atoms), which is 97% of 3R. These leave out anharmonicity, thermal expansion and the electrons' part.", "Along (ζ, 0, 0), ζ = 0: 0 (×3), 47 (×2), 57 (×2), 76, 85, 86 (×2), 115 (×2), 118, 137, 145 (×2), 158 (×2), 163, 172; ζ = 3/8*: 53, 53, 64, 71, 72, 76, 82, 83, 84, 92, 101, 126, 136, 138, 151, 153, 156, 156, 159, 163, 166; ζ = 3/4*: 51, 54, 60, 64, 67, 70, 74, 77, 84, 91, 96, 116, 132, 135, 141, 150, 154, 156, 158, 160, 162; ζ = 9/8*: 37, 37, 46, 49, 55, 61, 64, 71, 81, 84, 98, 121, 123, 128, 135, 149, 150, 154, 157, 162, 166; ζ = 3/2: 49, 57, 60, 69, 69, 78, 83, 88, 89, 93, 104, 132, 132, 135, 154, 155, 156, 158, 158, 164, 166.", "Along (ζ, ζ, 0), ζ = 0: as above; ζ = 1/6*: 59, 60, 66, 67, 68, 70, 71, 81, 89, 91, 96, 110, 134, 139, 143, 154, 154, 155, 156, 160, 163; ζ = 1/4*: 64, 69, 75, 75, 77, 78, 80, 83, 84, 96, 98, 114, 138, 147, 150, 153, 155, 158, 161, 163, 164; ζ = 1/3*: 69, 72, 75, 77 (×2), 78, 81, 92, 93, 96, 96, 109, 137, 149, 150, 153, 154, 161, 161, 165, 165; ζ = 1/2: 49, 57, 60, 69, 69, 78, 83, 88, 89, 93, 104, 132, 132, 135, 154, 155, 156, 158, 158, 164, 166.", "Along (0, 0, ζ), ζ = 0: as above; ζ = 3/8*: 8 (×2), 12, 45 (×2), 58 (×2), 73, 86 (×2), 88, 115 (×2), 120, 137, 146 (×2), 157 (×2), 163, 172; ζ = 3/4*: 16 (×2), 24, 43 (×2), 61 (×2), 66, 85 (×2), 95, 116 (×2), 125, 137, 147 (×2), 156 (×2), 163, 170; ζ = 9/8*: 21 (×2), 35, 40 (×2), 57, 63 (×2), 84 (×2), 101, 117 (×2), 130, 137, 148 (×2), 155 (×2), 163, 170; ζ = 3/2: 24 (×2), 38 (×2), 43, 50, 64 (×2), 84 (×2), 104, 118 (×2), 132, 137, 149 (×2), 154 (×2), 162, 169."]}, "run_times": {"this_calculation": ["r²SCAN+rVV10 single point (7 atoms, 784 k-points): 58 s on 4 vCPUs (Intel Xeon).", "r²SCAN+rVV10 single point, 33 runs: from 17 s (7 atoms, 2,704 k-points) to 4.4 min (14 atoms, 392 k-points) on 16 vCPUs, summing to 35 min.", "phonopy, phonon spectrum and thermal properties from given force constants (7 atoms): 1 s on 4 vCPUs (AMD EPYC).", "phonopy, phonon dispersion from given force constants (7 atoms): 1 s on 4 vCPUs (AMD EPYC).", "Together these used 9.4 vCPU-hours."]}}